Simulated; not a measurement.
{"material": "HfO2 with Sr on 3.12% of the cation sites and compensating vacancies on 1.56% of the O sites, as a (111) film at 0% biaxial strain", "wanted": "its permittivity, stiffness and piezoelectric constants", "series": ["Fluorite oxides with 1 Sr on cation sites and 1 anion vacancy, in a cell of 32 formula units, as a (111) film at 0% strain: the host changes", "HfO2 with 1 X on cation sites and 1 anion vacancy, in a cell of 32 formula units, as a (111) film at 0% strain: the element X changes", "HfO2 with n Sr on cation sites and n anion vacancies, in a cell of 32 formula units, as a (111) film at 0% strain: the number n changes", "HfO2 with 1 Sr on cation sites and 1 anion vacancy, in a cell of 32 formula units, as a (111) film: the strain changes"], "method": "Plane-wave PAW DFT in our DFT code, at 0 K, in a neutral periodic cell of 32 formula units, Hf31SrO63, with a smooth cutoff centred at 570 eV (510 in HSE06). Structures were searched with the learned potential PET-MAD, and relaxed on the forces of r²SCAN+rVV10. The cations are in one fixed quasi-random arrangement. Vacancies and guest anions are on the lowest sites that a search of each stress-free phase found. The search for the tetragonal phase leans against forms in which Hf and Zr lose their eighth bond, so such a form can lie lower. The film is a bulk cell with no surfaces, whose plane is held at this strain from the same composition's stress-free polar phase (positive is tensile). It can stretch and shear out of that plane. The other phases are clamped to that plane, each in the lowest of the orientations that fit it best. One that wasn't found may last in an orientation that fits less well. Values in r²SCAN, PBEsol and LDA are each relaxed again in that functional, on its own lattice. Gaps are between the last filled and the first empty level on four k-points that include Γ, after a search for lower electronic states, and HSE06's are on the r²SCAN+rVV10 structures. Optical permittivities and Born charges are by perturbation theory, on k-points that our DFT code refines. The ions' harmonic response, the stiffness and the Berry phases are by finite differences on the k-point (¼, ¼, ¼).", "definitions": "Permittivities are relative and at fixed strain, stiffnesses are at fixed field, and piezoelectric constants are the proper ones. All are those of one domain, with no part from moving walls, hopping defects or a change of phase. Axes 1, 2 and 3 are x, y and z, which lie along or near each cell's a, b and c. In the polar phase a is the long axis, and c points along the polarisation as counted from the fluorite structure. The tetragonal phase has a cell like the fluorite's, and its fourfold axis is that of its largest shift, which is usually a. d33f is along the normal of the film, with the plane across it clamped. A mean is a third of the trace. Stiffnesses are the slopes of the stress in the strained state, and C13 is that of σ3. The effective polar frequency is that at which one vibration with all the Born charges' strength would give the ions' part of the permittivity. The shifts are means along axis 3, for a field or a strain along it, and linearity is tested only there. Coordinations are Hoppe's effective ones.", "known_errors": ["Mean errors of r²SCAN+rVV10 against measurements at room temperature, with marks that were set beforehand: monoclinic and polar fluorites' static permittivity, 17% on 4 values (mark 25%); bulk yttria-stabilised zirconia's static permittivity, 21% on 4 values (mark 20%) and 44% on 1 change with doping, which misses; doped tetragonal and cubic films' static permittivity, 41% on 6 values (mark 25%), which misses; yttria-stabilised zirconia's optical permittivity, 9% on 1 value (mark 10%).", "For HfO2 and its alloys alone, the sizes were off by these amounts: static permittivity −31 to +145% (8 values).", "For ZrO2 and its alloys alone, the sizes were off by these amounts: static permittivity −11 to +27% (6 values); optical permittivity +9% (1 value).", "Laboratories differ by up to about half on these permittivities. Stiffnesses, piezoelectric constants, strained films and uncompensated vacancies weren't checked against measurements.", "Against denser k-meshes, in one or two doped cells, the semilocal permittivities, stiffnesses and e33 moved by 0.2% at most, and the shears' e by under 2%, but the one k-point splits tetragonal HfO2's two equal principal values by up to 6%.", "In 16 polar cells VASP, along our DFT code's patterns of shifts, differed on average by 2.9% in the ions' part of ε33, 3.7% in e33 and 0.6% in C33.", "In 3 doped hafnias, the standard deviation between two or three quasi-random arrangements was 0 to 2% in the monoclinic phase's mean static permittivity, 1 to 5% in the polar one's, 18 to 39% in the tetragonal one's and 7 to 43% in e33.", "In 5 doped zirconias, the standard deviation between two or three quasi-random arrangements was 0 to 1% in the monoclinic phase's mean static permittivity, 1 to 10% in the polar one's, 2 to 7% in the tetragonal one's and 3 to 32% in e33."], "doubts": ["Some of these results are doubtful; see the notes after them."], "phases": {"polar orthorhombic (Pca2₁)": {"mean_static_permittivity": {"r²SCAN+rVV10": 21.0, "r²SCAN": 21.8, "PBEsol": 22.4, "LDA": 21.2}, "static_permittivity_normal_to_the_film": {"r²SCAN+rVV10": 21.4, "r²SCAN": 22.1, "PBEsol": 22.7, "LDA": 21.5}, "static_permittivity_11_22_33": {"r²SCAN+rVV10": [18.9, 22.2, 22.0], "r²SCAN": [19.5, 23.1, 22.7], "PBEsol": [20.2, 24.1, 22.9], "LDA": [19.1, 22.8, 21.6]}, "mean_optical_permittivity": {"r²SCAN+rVV10": 4.68, "r²SCAN": 4.65, "PBEsol": 5.08, "LDA": 5.1}, "e33_C_per_m2": {"r²SCAN+rVV10": -1.4, "r²SCAN": -1.27, "PBEsol": -1.32, "LDA": -1.47}, "e31_C_per_m2": {"r²SCAN+rVV10": -1.47, "r²SCAN": -1.73, "PBEsol": -1.44, "LDA": -1.16}, "e32_C_per_m2": {"r²SCAN+rVV10": -1.54, "r²SCAN": -1.54, "PBEsol": -1.48, "LDA": -1.45}, "e15_C_per_m2": {"r²SCAN+rVV10": -0.24, "r²SCAN": -0.3, "PBEsol": -0.23, "LDA": -0.15}, "e24_C_per_m2": {"r²SCAN+rVV10": 0.55, "r²SCAN": 0.54, "PBEsol": 0.59, "LDA": 0.63}, "d33f_pm_per_V": {"r²SCAN+rVV10": -2.27, "r²SCAN": -2.57, "PBEsol": -2.26, "LDA": -1.88}, "C11_C22_C33_GPa": {"r²SCAN+rVV10": [390, 390, 387], "r²SCAN": [368, 390, 389], "PBEsol": [372, 374, 371], "LDA": [409, 391, 384]}, "C23_C13_C12_GPa": {"r²SCAN+rVV10": [126, 116, 149], "r²SCAN": [126, 108, 139], "PBEsol": [124, 115, 145], "LDA": [132, 132, 163]}, "C44_C55_C66_GPa": {"r²SCAN+rVV10": [95, 91, 127], "r²SCAN": [93, 85, 122], "PBEsol": [87, 84, 119], "LDA": [92, 93, 129]}, "gap_eV": {"r²SCAN+rVV10": 4.16, "r²SCAN": 4.21, "PBEsol": 3.68, "LDA": 3.64, "HSE06": 5.29}, "lattice_constants_A": {"r²SCAN+rVV10": [5.243, 5.024, 5.066], "r²SCAN": [5.259, 5.036, 5.082], "PBEsol": [5.24, 5.024, 5.065], "LDA": [5.193, 4.983, 5.019]}, "what_explains_them_in_r²SCAN+rVV10": {"volume_per_cation_site_A3": 33.36, "density_g_per_cm3": 10.311, "by_element": {"Sr": {"coordination": 6.3, "bond_A": 2.435, "bader_charge_e": 1.59, "mean_born_charge_e": 2.65, "shift_against_O_pm_per_MV_per_cm": 0.7, "shift_against_O_pm_per_percent_of_strain": -2.27}, "Hf": {"coordination": 6.7, "bond_A": 2.128, "bader_charge_e": 2.73, "mean_born_charge_e": 5.17, "shift_against_O_pm_per_MV_per_cm": 0.72, "shift_against_O_pm_per_percent_of_strain": -1.02}, "O": {"coordination": 3.4, "bond_A": 2.129, "bader_charge_e": -1.37, "mean_born_charge_e": -2.59}}, "mean_stress_in_the_plane_GPa": 0.0, "anions'_mean_polar_shift_A": 0.282, "vacancies'_and_guest_anions'_sites": [{"what": "anion vacancy", "bonded_sites": ["Hf", "Hf", "Sr"], "nearest_dopant_A": 2.0}], "effective_polar_frequency_per_cm": 306, "ions'_part_of_the_permittivity_33": {"linear": 17.3, "between fields of ±1 MV/cm": 17.4}, "with_the_ions_clamped": {"e33_C_per_m2": 0.58, "C33_GPa": 441}, "ions'_part_of_e33_C_per_m2": {"linear": -1.97, "between strains of ±0.5%": -1.98}}}, "tetragonal (P4₂/nmc)": {"not_found": "It distorted past our own limits for counting it as that phase. It ended 0.33 Å rms from the pure tetragonal phase, with 4 atoms over 0.7 Å from its sites, and 31% of the way to the polar phase."}, "monoclinic (P2₁/c)": {"orientation": "It has its long axis (when stress-free) at about 55° to the film's normal, its twofold axis at about 55° to the film's normal and the normal within its acute angle.", "mean_static_permittivity": {"r²SCAN+rVV10": 25.9, "r²SCAN": 25.6, "PBEsol": 25.9, "LDA": 24.3}, "static_permittivity_normal_to_the_film": {"r²SCAN+rVV10": 20.5, "r²SCAN": 20.6, "PBEsol": 21.2, "LDA": 20.5}, "static_permittivity's_principal_values": {"r²SCAN+rVV10": [15.5, 22.2, 39.9], "r²SCAN": [15.7, 22.9, 38.2], "PBEsol": [16.3, 23.1, 38.3], "LDA": [15.9, 21.8, 35.2]}, "mean_optical_permittivity": {"r²SCAN+rVV10": 4.5, "r²SCAN": 4.48, "PBEsol": 4.88, "LDA": 4.91}, "gap_eV": {"r²SCAN+rVV10": 4.28, "r²SCAN": 4.34, "PBEsol": 3.83, "LDA": 3.78, "HSE06": 5.4}, "lattice_constants_A": {"r²SCAN+rVV10": [5.06, 5.161, 5.4], "r²SCAN": [5.071, 5.174, 5.424], "PBEsol": [5.061, 5.161, 5.401], "LDA": [5.021, 5.12, 5.341]}, "what_explains_them_in_r²SCAN+rVV10": {"angles_deg": [85.0, 88.3, 90.5], "volume_per_cation_site_A3": 35.1, "density_g_per_cm3": 9.8, "by_element": {"Sr": {"coordination": 5.9, "bond_A": 2.41, "bader_charge_e": 1.6, "mean_born_charge_e": 2.68, "shift_against_O_pm_per_MV_per_cm": 0.69}, "Hf": {"coordination": 6.1, "bond_A": 2.11, "bader_charge_e": 2.73, "mean_born_charge_e": 5.16, "shift_against_O_pm_per_MV_per_cm": 0.53}, "O": {"coordination": 3.1, "bond_A": 2.115, "bader_charge_e": -1.37, "mean_born_charge_e": -2.58}}, "mean_stress_in_the_plane_GPa": 2.1, "vacancies'_and_guest_anions'_sites": [{"what": "anion vacancy", "bonded_sites": ["Hf", "Hf", "Sr"], "nearest_dopant_A": 2.1}], "effective_polar_frequency_per_cm": 264, "ions'_part_of_the_permittivity_33": {"linear": 13.2, "between fields of ±1 MV/cm": 13.2}}}}, "r²SCAN+rVV10_structure_of_the_polar_phase": {"cell_A": [[10.487, 0.003, -0.002], [0.0, 10.048, -0.002], [0.0, 0.003, 10.131]], "fractional_positions": {"Sr": "0.9997 0.0127 0.0024", "Hf": "0.9814 0.9898 0.5012; 0.0138 0.7595 0.7538; 0.0143 0.7574 0.2492; 0.9828 0.4852 0.9974; 0.9811 0.4957 0.5033; 0.0150 0.2600 0.7432; 0.0099 0.2674 0.2696; 0.7671 0.9886 0.7487; 0.7658 0.9891 0.2486; 0.7380 0.7612 0.0015; 0.7328 0.7595 0.5003; 0.7649 0.4897 0.7510; 0.7648 0.4923 0.2481; 0.7290 0.2557 0.9995; 0.7288 0.2558 0.4991; 0.4827 0.9877 0.0002; 0.4812 0.9884 0.5009; 0.5175 0.7576 0.7507; 0.5160 0.7586 0.2505; 0.4885 0.4945 0.9989; 0.4828 0.4913 0.4981; 0.5169 0.2569 0.7478; 0.5148 0.2567 0.2499; 0.2638 0.9853 0.7536; 0.2638 0.9870 0.2541; 0.2340 0.7547 0.9996; 0.2304 0.7580 0.5009; 0.2662 0.4933 0.7461; 0.2653 0.4909 0.2469; 0.2520 0.2630 0.9887; 0.2351 0.2566 0.4977", "O": "0.8645 0.8508 0.8707; 0.8810 0.8523 0.6240; 0.8670 0.8554 0.3779; 0.8739 0.8414 0.1320; 0.9336 0.5843 0.8197; 0.8141 0.5898 0.5707; 0.9317 0.5871 0.3212; 0.8145 0.5822 0.0654; 0.8668 0.3483 0.8756; 0.8806 0.3558 0.6243; 0.8639 0.3554 0.3782; 0.8881 0.3488 0.1272; 0.9281 0.0920 0.7870; 0.8097 0.0840 0.5556; 0.9374 0.0867 0.3083; 0.8023 0.0950 0.0767; 0.6158 0.8947 0.8769; 0.6303 0.8938 0.6251; 0.6148 0.8934 0.3757; 0.6300 0.8957 0.1255; 0.6823 0.6583 0.8188; 0.5643 0.6598 0.5678; 0.6826 0.6588 0.3194; 0.5672 0.6604 0.0710; 0.6162 0.3946 0.8730; 0.6315 0.3938 0.6243; 0.6147 0.3943 0.3740; 0.6342 0.3925 0.1247; 0.6788 0.1573 0.8192; 0.5627 0.1583 0.5697; 0.6801 0.1596 0.3192; 0.5540 0.1617 0.0671; 0.3702 0.8522 0.8768; 0.3801 0.8541 0.6275; 0.3661 0.8518 0.3772; 0.3850 0.8558 0.1260; 0.4332 0.5903 0.8194; 0.3159 0.5894 0.5684; 0.4309 0.5870 0.3158; 0.3153 0.5831 0.0673; 0.3718 0.3579 0.8684; 0.3834 0.3534 0.6208; 0.3640 0.3542 0.3704; 0.3872 0.3564 0.1210; 0.4243 0.0940 0.8253; 0.3129 0.0887 0.5722; 0.4303 0.0886 0.3211; 0.2948 0.0865 0.0707; 0.1279 0.8814 0.8701; 0.1288 0.8968 0.6248; 0.1150 0.8932 0.3774; 0.1423 0.8760 0.1345; 0.1806 0.6525 0.8209; 0.0653 0.6602 0.5729; 0.1830 0.6558 0.3242; 0.0701 0.6440 0.0767; 0.1212 0.3917 0.8756; 0.1342 0.3935 0.6238; 0.1163 0.3999 0.3767; 0.1313 0.3551 0.1228; 0.1709 0.1510 0.8340; 0.0630 0.1658 0.5588; 0.1788 0.1585 0.3170"}}, "notes_on_the_results": {"doubts": ["In every method the monoclinic cell lies 25 to 28% of the way from the pure phase to the polar phase, so its permittivity can be far from an undistorted one's."]}, "run_times": ["one phase's search with PET-MAD, and its r²SCAN+rVV10 relaxations in our DFT code, 6 runs (95 atoms): 542 to 3,605 s each on 4 vCPUs (AMD EPYC).", "one phase's r²SCAN+rVV10 relaxations in our DFT code as a clamped film, with starts and steps from PET-MAD, 3 runs (95 atoms): 129 to 237 s each on 8 vCPUs (AMD EPYC).", "r²SCAN+rVV10 relaxations and responses to fields and strains, for 2 phases, in our DFT code (95 atoms): 4,093 s on 16 vCPUs (Intel Xeon 6975P-C).", "the phases relaxed again in r²SCAN, in our DFT code, with steps from PET-MAD (95 atoms): 296 s on 8 vCPUs (Intel Xeon).", "r²SCAN relaxations and responses to fields and strains, for 2 phases, in our DFT code (95 atoms): 2,409 s on 8 vCPUs (AMD EPYC).", "the phases relaxed again in PBEsol, in our DFT code, with steps from PET-MAD (95 atoms): 181 s on 8 vCPUs (AMD EPYC 9755).", "PBEsol relaxations and responses to fields and strains, for 2 phases, in our DFT code (95 atoms): 2,153 s on 16 vCPUs (AMD EPYC 9755).", "the phases relaxed again in LDA, in our DFT code, with steps from PET-MAD (95 atoms): 273 s on 8 vCPUs (AMD EPYC 9755).", "LDA relaxations and responses to fields and strains, for 2 phases, in our DFT code (95 atoms): 1,779 s on 8 vCPUs (AMD EPYC).", "HSE06 single points in our DFT code, with a search for lower electronic states (95 atoms): 1,271 s on 16 vCPUs (Intel Xeon)."]}